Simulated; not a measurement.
{"material": "amorphous SiO₂/largely crystalline HfO₂ with an oxide layer of 50% Ce and 50% Zr", "family": "dipole layers between amorphous silica and largely crystalline hafnia", "design": {"dopant": "Ce", "codopant": "Zr", "share": 50}, "added_cations_1e14_per_cm2": {"Ce": 3.63, "Zr": 3.63}, "method": "Learned potentials made this structure. NEP89 quenched the two films, and PET-MAD relaxed them, and then, with every mass set to 25 u, melted the middle of the stack at 5000 K, held it at 3200 K for 4.5 ps, cooled it to 1400 K in 9 ps and then to 100 K, and relaxed it. r²SCAN at 500 eV (PAW, Γ point, dipole correction) then relaxed it for up to 12 steps, towards 0.12 eV/Å. Atoms tagged 0 stayed where the potentials put them, and those tagged 2 moved as one body. The undoped stacks' and crystalline oxides' values were calculated beforehand in the DFT code, with the same PAW files. A threshold shift is the vacuum step of a blank, which is the same stack with a layer of HfO₂, less this stack's.", "check_against_measurements": "This method missed its check: for six elements, differences between mean shifts were 0.32 V off, where 0.25 was allowed and predicting no change gives 0.44. That supports a large change's direction, and not its size. The other quantities are unchecked. No measured shift was compared for Ce. No measured shift was compared for Zr.", "limits": "There is no silicon channel, gate metal or fixed charge, and the layer was put at the interface by hand. The potentials have no explicit long-range electrostatics. PET-MAD's energies favour large dipoles more than r²SCAN's do, so it probably exaggerates differences between layers. The slab's free faces can set its gap. The melt's height is fixed by an assumed volume for each oxide, which the added thickness mostly repeats.", "note": "This is one small glass. Its step scatters from glass to glass by 0.6 to 1.2 V, depending on the layer, so only the mean of many is a prediction. A state's shares are as the DFT code divides it among the atoms, and another division would give other shares.", "zero_of_the_shifts": "The blank only adds HfO₂ to HfO₂, which should shift nothing, yet its vacuum step lies 0.26 ± 0.05 V from that of the stack with no layer, for an unknown cause. So the zero of these shifts is unsure by about that much, and those from the blank were mostly more negative than the measured ones.", "threshold_shift_of_all_cells_V": {"mean": -0.404, "standard_error": 0.06, "cells": 124, "mean_from_the_stack_with_no_layer": -0.144}, "r2SCAN": {"vacuum_step_hafnia_less_silica_eV": -0.902, "slab_gap_eV": 1.415, "highest_filled_state_shares": {"Si": 0.0, "O": 0.95, "Hf": 0.05, "Ce": 0.0, "Zr": 0.0}, "lowest_empty_state_shares": {"Si": 0.0, "O": 0.04, "Hf": 0.0, "Ce": 0.96, "Zr": 0.0}, "threshold_shift_V": -1.19, "largest_force_left_eV_per_angstrom": 0.107, "dopants": {"Ce": {"effective_coordination_number": 4.76, "oxygen_bond_angstrom": 2.225, "share_of_its_oxygens_on_Si": 0.33, "share_of_its_oxygens_on_Hf": 0.62}, "Zr": {"effective_coordination_number": 5.87, "oxygen_bond_angstrom": 2.112, "share_of_its_oxygens_on_Si": 0.14, "share_of_its_oxygens_on_Hf": 0.77}}, "Si_O_Si_bridges": 43, "oxygens_on_one_Si": 10, "O_O_bonds": 0}, "structure_from_the_learned_potentials": {"cell_angstrom": [10.5, 10.5, 29.0], "elements": "Si O Si Si Si O O O O Si O O Si O O O O O Si O O Si O O Si Si O Si O Si O O O O Si O O Si O Si O O O Si Si O Si Si Si O Si O O O Si O O O O O O O O Si O O O O O Si O O O Hf Hf Hf Hf Hf Hf O Hf O Hf O O O O O Hf Hf O O O O Hf O O O Hf O O O O O Hf O O O O Hf Hf Hf Hf O O O O O O O O Hf O Hf O O O Hf O O O O Hf O O O O Hf O Hf O O Hf O Ce O O O Ce O O O Zr O O Ce O O Zr O O O O Ce Zr Zr O O", "tags": "111101100011101111100011001001100010010001111001001111000110010000110111121221211111212122211222211112121211212212112211112112211122112222221222111111111111111111111111", "positions_angstrom": [[10.245, 8.946, 11.211], [9.186, 10.04, 11.743], [6.814, 7.185, 11.878], [2.19, 7.039, 9.318], [8.864, 7.868, 6.233], [9.673, 2.23, 12.086], [1.209, 5.775, 9.608], [5.533, 2.681, 6.57], [7.373, 4.471, 5.93], [2.384, 2.802, 8.786], [5.07, 6.243, 16.514], [9.433, 4.251, 10.171], [5.005, 4.684, 11.506], [10.433, 10.126, 8.461], [3.235, 0.416, 14.915], [8.805, 1.194, 9.721], [9.539, 8.034, 10.032], [3.226, 1.742, 9.61], [8.148, 7.501, 9.349], [9.747, 3.645, 5.282], [7.304, 3.575, 8.375], [9.928, 2.061, 5.662], [0.318, 4.055, 14.423], [1.054, 9.806, 10.748], [4.35, 5.27, 8.69], [6.373, 3.944, 7.081], [2.477, 7.759, 10.753], [0.784, 9.171, 7.449], [3.167, 4.187, 8.571], [0.883, 7.862, 13.944], [0.728, 4.617, 11.938], [6.188, 0.344, 5.552], [8.029, 0.079, 7.397], [1.421, 7.861, 8.135], [0.56, 4.484, 10.344], [2.064, 2.247, 7.323], [4.922, 0.519, 7.904], [5.887, 1.796, 11.852], [10.311, 8.581, 6.312], [8.949, 4.845, 6.063], [3.718, 6.763, 8.77], [8.777, 6.274, 20.138], [5.524, 6.135, 12.1], [8.49, 4.569, 8.898], [4.4, 0.667, 9.42], [1.906, 10.106, 6.766], [2.13, 1.106, 6.189], [8.81, 1.08, 11.372], [5.07, 1.144, 6.404], [5.334, 5.141, 7.422], [3.352, 0.785, 13.365], [3.716, 9.79, 9.902], [5.565, 1.222, 10.367], [7.814, 5.93, 9.367], [7.746, 10.481, 5.791], [3.649, 1.097, 5.606], [9.071, 6.394, 5.558], [5.261, 4.867, 9.935], [5.976, 3.441, 11.951], [9.815, 1.931, 7.291], [0.899, 1.515, 5.191], [4.86, 1.252, 12.951], [9.45, 4.824, 7.62], [9.256, 0.728, 8.23], [8.181, 7.773, 7.718], [7.981, 8.925, 5.352], [3.473, 4.444, 11.837], [7.37, 1.269, 12.092], [8.751, 1.072, 5.074], [2.598, 9.367, 11.002], [6.967, 7.946, 10.413], [1.096, 3.124, 9.67], [0.163, 6.22, 18.25], [7.055, 9.13, 23.497], [3.87, 10.095, 16.585], [8.805, 6.546, 22.398], [5.302, 1.294, 22.395], [0.292, 5.054, 16.229], [5.303, 6.543, 22.399], [6.94, 5.739, 18.183], [7.1, 4.627, 19.876], [1.884, 3.522, 16.441], [3.523, 4.821, 16.564], [8.851, 3.658, 20.042], [1.802, 10.424, 23.866], [4.156, 8.892, 18.476], [0.058, 5.137, 21.918], [1.771, 6.261, 20.287], [0.054, 9.132, 23.497], [1.803, 6.544, 22.402], [0.05, 10.386, 21.913], [1.818, 1.04, 20.281], [10.386, 3.603, 17.933], [3.552, 10.381, 21.911], [0.054, 3.88, 23.499], [7.055, 2.407, 22.107], [1.801, 2.73, 23.923], [3.177, 0.989, 18.079], [5.399, 7.264, 18.382], [3.555, 3.535, 18.287], [8.84, 8.378, 16.361], [8.805, 7.981, 23.924], [8.82, 5.682, 16.545], [5.303, 10.422, 23.868], [3.515, 4.855, 19.915], [0.055, 7.662, 22.107], [3.484, 4.968, 14.521], [5.261, 6.389, 20.222], [8.802, 10.423, 23.872], [3.493, 10.343, 19.804], [8.805, 1.294, 22.397], [3.554, 9.13, 23.496], [0.254, 10.207, 19.854], [1.803, 7.984, 23.926], [1.9, 8.945, 19.862], [4.888, 8.695, 15.596], [7.056, 10.38, 21.912], [3.553, 7.656, 22.11], [5.069, 1.076, 20.074], [1.895, 6.206, 16.473], [7.907, 3.824, 14.684], [10.383, 9.725, 16.6], [0.053, 2.414, 22.104], [1.719, 2.514, 18.218], [6.796, 6.338, 14.801], [7.055, 7.657, 22.108], [8.801, 5.172, 23.869], [1.807, 7.484, 18.367], [5.296, 3.786, 20.022], [9.008, 0.684, 16.542], [5.304, 2.73, 23.922], [3.55, 5.129, 21.916], [10.48, 4.886, 19.814], [1.688, 3.728, 19.867], [7.051, 5.131, 21.914], [3.553, 2.407, 22.108], [5.302, 5.172, 23.871], [3.552, 3.879, 23.499], [8.805, 2.731, 23.925], [1.801, 1.296, 22.394], [0.476, 0.814, 18.093], [5.304, 7.981, 23.922], [7.054, 3.878, 23.497], [1.803, 5.173, 23.878], [9.059, 4.077, 13.042], [1.895, 9.057, 17.001], [2.46, 7.614, 13.896], [9.05, 0.843, 20.086], [8.82, 1.895, 18.215], [5.49, 0.682, 17.086], [3.04, 9.961, 12.434], [7.058, 3.139, 18.176], [8.642, 7.194, 18.134], [5.23, 3.616, 16.414], [0.155, 7.988, 12.449], [8.391, 7.648, 14.394], [10.142, 8.761, 18.512], [0.27, 9.186, 14.691], [6.842, 4.838, 16.182], [8.159, 6.38, 12.366], [6.498, 8.266, 13.05], [3.446, 6.161, 18.372], [2.37, 2.037, 13.09], [4.593, 7.181, 14.321], [5.192, 2.224, 18.251], [2.156, 3.958, 13.334], [7.054, 8.292, 18.506], [10.464, 6.631, 14.582]]}, "structure_after_r2SCAN": {"cell_angstrom": [10.5, 10.5, 29.0], "elements": "Si O Si Si Si O O O O Si O O Si O O O O O Si O O Si O O Si Si O Si O Si O O O O Si O O Si O Si O O O Si Si O Si Si Si O Si O O O Si O O O O O O O O Si O O O O O Si O O O Hf Hf Hf Hf Hf Hf O Hf O Hf O O O O O Hf Hf O O O O Hf O O O Hf O O O O O Hf O O O O Hf Hf Hf Hf O O O O O O O O Hf O Hf O O O Hf O O O O Hf O O O O Hf O Hf O O Hf O Ce O O O Ce O O O Zr O O Ce O O Zr O O O O Ce Zr Zr O O", "tags": "111101100011101111100011001001100010010001111001001111000110010000110111121221211111212122211222211112121211212212112211112112211122112222221222111111111111111111111111", "positions_angstrom": [[10.188, 8.892, 11.22], [9.071, 9.974, 11.682], [6.826, 7.06, 11.883], [2.176, 7.018, 9.309], [8.864, 7.868, 6.233], [9.93, 2.025, 12.06], [1.182, 5.759, 9.618], [5.533, 2.681, 6.57], [7.373, 4.471, 5.93], [2.384, 2.802, 8.786], [5.033, 6.012, 16.459], [9.416, 4.176, 10.159], [4.898, 4.659, 11.475], [10.433, 10.126, 8.461], [3.305, 0.255, 14.886], [8.808, 1.21, 9.705], [9.536, 7.997, 10.008], [3.309, 1.808, 9.617], [8.139, 7.475, 9.342], [9.747, 3.645, 5.282], [7.304, 3.575, 8.375], [9.928, 2.061, 5.662], [0.283, 3.858, 14.378], [1.0, 9.776, 10.82], [4.35, 5.27, 8.69], [6.373, 3.944, 7.081], [2.45, 7.745, 10.742], [0.784, 9.171, 7.449], [3.167, 4.187, 8.571], [0.868, 7.725, 13.884], [0.652, 4.553, 11.947], [6.188, 0.344, 5.552], [8.029, 0.079, 7.397], [1.421, 7.861, 8.135], [0.537, 4.459, 10.349], [2.064, 2.247, 7.323], [4.922, 0.519, 7.904], [5.912, 1.744, 11.864], [10.311, 8.581, 6.312], [8.949, 4.845, 6.063], [3.718, 6.763, 8.77], [8.736, 6.11, 20.068], [5.472, 6.084, 12.081], [8.496, 4.548, 8.891], [4.399, 0.649, 9.423], [1.906, 10.106, 6.766], [2.13, 1.106, 6.189], [8.891, 1.045, 11.332], [5.07, 1.144, 6.404], [5.334, 5.141, 7.422], [3.485, 0.684, 13.361], [3.6, 9.808, 9.823], [5.591, 1.064, 10.424], [7.82, 5.906, 9.354], [7.746, 10.481, 5.791], [3.649, 1.097, 5.606], [9.071, 6.394, 5.558], [5.26, 4.834, 9.926], [5.75, 3.366, 11.973], [9.815, 1.931, 7.291], [0.899, 1.515, 5.191], [5.046, 1.045, 13.017], [9.45, 4.824, 7.62], [9.256, 0.728, 8.23], [8.181, 7.773, 7.718], [7.981, 8.925, 5.352], [3.344, 4.536, 11.756], [7.509, 1.573, 12.047], [8.751, 1.072, 5.074], [2.563, 9.349, 10.984], [6.968, 7.878, 10.446], [1.102, 3.104, 9.681], [0.11, 6.027, 18.168], [7.011, 8.965, 23.436], [3.887, 9.922, 16.575], [8.761, 6.381, 22.337], [5.258, 1.129, 22.334], [0.263, 4.886, 16.192], [5.259, 6.379, 22.338], [6.924, 5.576, 18.103], [7.059, 4.477, 19.82], [1.827, 3.345, 16.404], [3.466, 4.628, 16.53], [8.791, 3.492, 19.974], [1.758, 10.26, 23.805], [4.155, 8.735, 18.469], [0.014, 4.972, 21.858], [1.723, 6.108, 20.218], [0.01, 8.968, 23.436], [1.759, 6.379, 22.341], [0.006, 10.222, 21.852], [1.77, 0.891, 20.211], [10.332, 3.43, 17.886], [3.508, 10.217, 21.85], [0.01, 3.716, 23.438], [7.011, 2.242, 22.046], [1.757, 2.566, 23.862], [3.151, 0.826, 18.024], [5.36, 7.097, 18.296], [3.501, 3.36, 18.248], [8.842, 8.218, 16.307], [8.761, 7.817, 23.864], [8.775, 5.57, 16.394], [5.259, 10.258, 23.807], [3.482, 4.696, 19.858], [0.011, 7.498, 22.046], [3.452, 4.827, 14.474], [5.232, 6.218, 20.141], [8.758, 10.258, 23.811], [3.45, 10.179, 19.764], [8.761, 1.13, 22.336], [3.51, 8.966, 23.435], [0.209, 10.045, 19.802], [1.759, 7.819, 23.865], [1.863, 8.792, 19.817], [4.873, 8.441, 15.68], [7.012, 10.216, 21.851], [3.509, 7.492, 22.049], [5.026, 0.917, 20.02], [1.865, 6.02, 16.408], [7.912, 3.557, 14.723], [10.376, 9.569, 16.548], [0.009, 2.25, 22.044], [1.671, 2.335, 18.199], [6.706, 6.002, 14.703], [7.011, 7.492, 22.047], [8.757, 5.008, 23.808], [1.749, 7.319, 18.348], [5.263, 3.619, 19.947], [9.022, 0.537, 16.435], [5.26, 2.566, 23.861], [3.506, 4.965, 21.855], [10.418, 4.714, 19.762], [1.636, 3.574, 19.818], [7.007, 4.966, 21.853], [3.509, 2.243, 22.047], [5.258, 5.007, 23.81], [3.508, 3.714, 23.438], [8.761, 2.567, 23.864], [1.757, 1.131, 22.333], [0.441, 0.631, 18.037], [5.26, 7.817, 23.861], [7.01, 3.714, 23.436], [1.759, 5.009, 23.817], [9.041, 3.744, 13.042], [1.892, 8.888, 16.985], [2.443, 7.477, 13.783], [9.024, 0.687, 20.008], [8.778, 1.728, 18.124], [5.491, 0.506, 17.066], [3.105, 9.915, 12.387], [7.018, 3.007, 18.06], [8.605, 7.031, 18.057], [5.146, 3.391, 16.337], [0.062, 7.896, 12.434], [8.372, 7.292, 14.425], [10.12, 8.575, 18.467], [0.328, 9.045, 14.67], [6.772, 4.577, 16.172], [8.125, 6.17, 12.324], [6.581, 8.1, 13.109], [3.405, 5.993, 18.312], [2.585, 1.992, 13.056], [4.562, 6.986, 14.305], [5.145, 2.054, 18.219], [2.135, 3.877, 13.272], [7.017, 8.121, 18.418], [10.5, 6.457, 14.512]]}, "run_times": ["melt and quench of 2 cells with the learned potential PET-MAD, 64 runs (168 atoms): 3,961 to 6,236 s each on 4 vCPUs (AMD EPYC, Intel Xeon).", "r²SCAN relaxation, 126 runs (168 atoms): 419 to 7,261 s each on 16 vCPUs (AMD EPYC, Intel Xeon).", "HSE06 single point, 4 runs (168 atoms): 572 to 2,660 s each on 16 vCPUs (AMD EPYC, Intel Xeon).", "r²SCAN relaxation, with no result as it passed its time limit: 21,604 s on 16 vCPUs (AMD EPYC)."]}